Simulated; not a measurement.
{"formula": "BaTiO3", "space_group": "C222_1", "property": "point defect", "of": {"defect": "N on O's site", "site": ["O", "8c", 0.2473, 0.0822, 0.0806]}, "method": {"name": "HSE06 supercell at one k-point, with the atoms held where r²SCAN left them after a search in PBEsol, and corrected for its size", "program": "VASP 6.6.1, with our DFT code for the band gap and the permittivities, and pydefect 0.10.1 for the correction"}, "notes": ["In such a compound of Ti, HSE06's gap may be too wide as well as too narrow, and the levels' depths err with it.", "The remaining notes are on the crystal's structure and ground state.", "The crystal lies 6 meV per atom above another structure of this formula, a measured one (COD 9016624) in space group R3m.", "A real form can lie above another if it is made at high pressure or temperature. DFT can also misrank two forms, as r²SCAN puts rutile above anatase, and hcp Co above bcc.", "The gap in r²SCAN is typically 20 to 30% too narrow, by our tests."], "caution": "Some of these results are doubtful; see the notes after them.", "values": {"host_band_gap_eV": 3.6, "stable_charges": [3, 2, -1], "further_charges_may_be_stable": true, "transition_levels": [{"charges": "+3/+2", "above_valence_band_eV": 1.07, "below_conduction_band_eV": 2.53}, {"charges": "+2/-1", "above_valence_band_eV": 1.57, "below_conduction_band_eV": 2.03}]}, "structure": {"cell": {"a": 5.764, "b": 9.914, "c": 13.987}, "sites": [["Ba", "4b", 0, 0.0009, 0.25], ["Ba", "8c", 0.0146, 0.3343, 0.0966], ["Ti", "4a", 0.0271, 0, 0], ["Ti", "8c", 0.0237, 0.3314, 0.8461], ["O", "4b", 0, 0.5208, 0.25], ["O", "8c", 0.0004, 0.1644, 0.9196], ["O", "8c", 0.2244, 0.2557, 0.7532], ["O", "8c", 0.2473, 0.0822, 0.0806], ["O", "8c", 0.2489, 0.0844, 0.4191]], "relaxed_in": "r²SCAN", "starting_structure": "a calculated one from the Materials Project"}, "ground_state": {"method": "r²SCAN", "program": "our DFT code", "energy_above_hull_meV_per_atom": 6, "magnetic_order": "none"}, "notes_on_the_results": {"notes": ["Charges from +3 to −1 were calculated, in a supercell of 90 atoms whose images lie 9.9 Å apart. There, at one mean-value k-point, away from Γ, VASP relaxed 21 defect structures with PBEsol, and then, with r²SCAN, the best at each charge that the defect held. A relaxation stops, often at its first step in the second functional, once it is predicted to gain under 4 meV more in the first or 8 meV in the second, and that gain is counted. One that runs out of steps may have up to 50 meV left. The size correction (after Kumagai and Oba) uses a static permittivity taken as 29 to over 200 by axis. In our DFT code's perturbation theory with r²SCAN a polar vibration is too near zero in frequency to fix the permittivity, and that vibration is taken as real and very soft. Of three sites it is on the one that is lowest at a charge of −1, by 0.00 and 0.28 eV in PBEsol. Its other charges were started only there, and on another site its levels may differ. Of the five sites that O has, only three were calculated.", "VASP then ran HSE06 on five of the defect's structures and on the perfect cell, with the atoms held. Those are the states that were stable in r²SCAN or might become so, and the hybrid hasn't tested any other charge. The valence-band top is the perfect cell's highest level, moved by r²SCAN's step from its k-point to the true top, and the gap of 3.6 eV is HSE06's by our DFT code.", "As the Fermi level rises through the gap, the defect's charge goes from +3 to +2, then −1. (+3/+2) lies 1.07 eV above the valence-band top and 2.53 eV below the conduction-band bottom. (+2/−1) lies 1.57 eV above the valence-band top and 2.03 eV below the conduction-band bottom. It takes more than one electron at once (negative U), and there the charge +1 lies 0.40 eV higher and 0 lies 0.21 eV higher.", "Counting from the valence-band top, the study from r²SCAN's energies, in the same gap, has (+3/+2) at 1.12 eV; (+2/−1) at 1.45 eV.", "At a charge of −1, it has 2 Ti at 1.85 to 1.92 Å, where O had 2 Ti at 1.88 to 2.08 Å. At a charge of +2, with one unpaired electron and 83% of the atoms' spin on one N and one O, it has 1 O at 1.36 Å and 2 Ti at 2.08 to 2.23 Å, where O had 2 Ti at 1.88 to 2.08 Å, and one O atom has moved 1.2 Å towards the defect's site. At a charge of +3, with two unpaired electrons and 83% of the atoms' spin on one N and one O, it has 1 O at 1.28 Å, where O had 2 Ti at 1.88 to 2.08 Å (of which 2 Ti are now 2.26 to 2.29 Å away), and lies 0.3 Å off the site, and one O atom has moved 1.3 Å towards the defect's site.", "At a charge of +3, HSE06 leaves a force of 1.0 eV/Å, net of any in the perfect cell, on an atom, so that state might gain up to some tenths of an eV by relaxing.", "No charge more positive than +3 was calculated, though it may reach one, so a level may be missing. Each charge's spin was chosen at a k-point that splits degenerate levels, and in PBEsol unless another came close there, so a higher one may be the true one. Only the nearest neighbours are listed, so longer bonds may be left out."], "on_the_method": {"known_error": "Only two deep acceptors' levels were checked, which were 0.06 and 0.13 eV deeper than measured."}}, "run_times": {"this_property": ["Our DFT code, r²SCAN single point (30 atoms, 24 k-points): 22 s on 4 vCPUs (AMD EPYC).", "Our DFT code, HSE06 single point (30 atoms, 32 k-points): 3.1 min on 16 vCPUs (AMD EPYC).", "Our DFT code, r²SCAN single point with band energies (30 atoms, 75 k-points, bands at 4 k-points): 14 s on 16 vCPUs (AMD EPYC).", "Our DFT code, r²SCAN DFPT Γ-point phonons, permittivity and Born charges with their ground state (30 atoms, 48 k-points, further k-points of its own for the field's response): 2.5 min on 16 vCPUs (AMD EPYC).", "Our DFT code, r²SCAN DFPT Γ-point phonons with their ground state (30 atoms, 192 k-points): 8.7 min on 16 vCPUs (AMD EPYC).", "pydefect, finite-size charge corrections, 27 runs: 2 to 5 s each on 4 vCPUs, summing to 90 s.", "Its runs, timed or not, include those on the perfect crystal, and the semilocal search for the defect's structures."]}}